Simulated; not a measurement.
{"formula": "NaTi8O13", "space_group": "P1", "property": "magnetic ground state among collinear orders", "method": {"name": "r²SCAN+U (U = 1.4 eV on Ti)", "program": "dft", "known_error": "On oxides and halides with a U in our tests, it told rightly whether a magnet has a net moment or is an antiferromagnet in 158 of 184, missed measured ordered moments by 0.3 μB on average, and gave an order to 10 of 11 that really have none. Its competing phases and elements may have used one too. Put on one zero, their energies agreed within 0.13 meV per atom in nine of ten, but about one magnetic run in fifty ended in another state."}, "notes": ["The moments are spins alone, and a site's is that within a sphere whose radius is about 0.4 of its atom's shortest bond.", "A label such as Ti7 counts that element's sites, in the structure's order.", "A U can give moments to a compound with one d electron that really has none, as it does the metal SrVO₃, and VO₂, whose ions really pair.", "With a U, an order of the d orbitals can distort a crystal far more than it really does."], "caution": "Some of these results are doubtful; see the notes after them.", "values": {"magnetic_order": "antiferromagnetic", "kind_of_order_is_decided_in_this_method": true, "net_moment_μB_per_formula_unit": 0.0, "site_moments_μB": {"Ti7": [0.62, -0.62], "Ti1": [0.62, -0.62], "Ti8": [0.59, -0.59], "Ti6": [0.63, -0.63], "Ti3": [0.61, -0.61], "Ti4": [0.65, -0.65], "Ti5": [0.59, -0.59], "O11": [0.03, -0.03], "O12": [0.04, -0.04]}, "list_of_orders": [{"order": "spins opposed in all of the Ti5–Ti6 pairs at 2.93 Å, all of the Ti6–Ti8 pairs at 2.94 Å, all of the Ti1–Ti5 pairs at 2.95 Å, none of the Ti4–Ti8 pairs at 2.98 Å, none of the Ti5–Ti7 pairs at 3.87 Å, all of the Ti3–Ti7 pairs at 3.89 Å and all of the Ti3–Ti4 pairs at 4.00 Å", "energy_meV_per_magnetic_atom": -38}, {"order": "spins opposed in all of the Ti5–Ti6 pairs at 2.93 Å, all of the Ti6–Ti8 pairs at 2.94 Å, all of the Ti1–Ti5 pairs at 2.95 Å, none of the Ti4–Ti8 pairs at 2.98 Å, all of the Ti5–Ti7 pairs at 3.87 Å, all of the Ti3–Ti7 pairs at 3.89 Å and all of the Ti3–Ti4 pairs at 4.00 Å", "energy_meV_per_magnetic_atom": -36}, {"order": "spins opposed in none of the Ti5–Ti6 pairs at 2.93 Å, all of the Ti6–Ti8 pairs at 2.94 Å, all of the Ti1–Ti5 pairs at 2.95 Å, none of the Ti4–Ti8 pairs at 2.98 Å, all of the Ti5–Ti7 pairs at 3.87 Å, none of the Ti3–Ti7 pairs at 3.89 Å and none of the Ti3–Ti4 pairs at 4.00 Å", "energy_meV_per_magnetic_atom": -33}, {"order": "spins opposed in all of the Ti5–Ti6 pairs at 2.93 Å, all of the Ti6–Ti8 pairs at 2.94 Å, all of the Ti1–Ti5 pairs at 2.95 Å, all of the Ti4–Ti8 pairs at 2.98 Å, all of the Ti5–Ti7 pairs at 3.87 Å, all of the Ti3–Ti7 pairs at 3.89 Å and all of the Ti3–Ti4 pairs at 4.00 Å", "energy_meV_per_magnetic_atom": -27}, {"order": "parallel spins", "energy_meV_per_magnetic_atom": 0}, {"order": "the ground state's order (spins opposed in none of the Ti5–Ti6 pairs at 2.93 Å, none of the Ti6–Ti8 pairs at 2.94 Å, all of the Ti1–Ti5 pairs at 2.95 Å, all of the Ti4–Ti8 pairs at 2.98 Å, all of the Ti5–Ti7 pairs at 3.87 Å, all of the Ti3–Ti7 pairs at 3.89 Å and all of the Ti3–Ti4 pairs at 4.00 Å)", "energy_meV_per_magnetic_atom": 10.0}]}, "structure": {"cell": {"a": 6.502, "b": 6.518, "c": 6.606, "alpha": 74.38, "beta": 74.8, "gamma": 75.14}, "sites": [["Na", "1a", 0, 0, 0], ["Ti", "1a", 0.2569, 0.4062, 0.5875], ["Ti", "1a", 0.322, 0.2176, 0.1708], ["Ti", "1a", 0.452, 0.8091, 0.5172], ["Ti", "1a", 0.5265, 0.6293, 0.1263], ["Ti", "1a", 0.6407, 0.348, 0.7806], ["Ti", "1a", 0.7279, 0.1621, 0.405], ["Ti", "1a", 0.862, 0.7533, 0.7167], ["Ti", "1a", 0.9129, 0.5435, 0.3129], ["O", "1a", 0.0118, 0.2222, 0.2719], ["O", "1a", 0.1798, 0.7167, 0.628], ["O", "1a", 0.237, 0.5143, 0.2531], ["O", "1a", 0.3227, 0.2879, 0.8847], ["O", "1a", 0.4003, 0.1329, 0.4943], ["O", "1a", 0.4043, 0.9082, 0.2034], ["O", "1a", 0.5555, 0.6731, 0.8073], ["O", "1a", 0.5822, 0.4869, 0.4549], ["O", "1a", 0.6233, 0.2917, 0.1038], ["O", "1a", 0.7711, 0.069, 0.7204], ["O", "1a", 0.7762, 0.8409, 0.4141], ["O", "1a", 0.8447, 0.673, 0.0411], ["O", "1a", 0.9404, 0.4415, 0.6398]], "relaxed_in": "r²SCAN+U (U = 1.4 eV on Ti)", "starting_structure": "a calculated one from the Materials Project"}, "ground_state": {"method": "r²SCAN+U", "program": "dft", "energy_above_hull_meV_per_atom": 39}, "notes_on_the_results": {"notes": ["By their coarse meshes of k-points, the list's energies can be several meV off.", "The crystal's relaxation began in space group R-3 with 22 atoms in the primitive cell, and didn't keep that symmetry.", "Spins are parallel out to 2.91 Å, and opposed in all of the Ti4–Ti8 pairs at 2.95 Å and in all of the Ti6–Ti7 pairs at 2.98 Å. The pairs that O bridges at over 140° are Ti–O–Ti at 3.79 to 4.39 Å (154 to 179°), 7/12 opposed.", "This is the lowest state found from 74 collinear starts. The list's distances and energies, per magnetic atom, are from rougher runs with fewer k-points, on one structure from earlier in the search, far from the final one. With the two compared states relaxed and with the full k-points, this state lies 21 meV per magnetic atom below parallel spins. The order that is lowest in the list ends 0.9 meV per magnetic atom above this one. The list leaves out further states, from −30 up. The atoms that count as magnetic here are 7/8 of the Ti.", "This order ends lower than in the list, after a relaxation that strains the crystal by up to 1.8% and shifts atoms by up to 0.56 Å.", "The electrons with a U may settle in several states, and this is the lowest that a search found in this cell. The orbitals with a U have less symmetry than the starting structure, and the atoms were free to follow."]}}